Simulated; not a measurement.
{"formula": "MgCdSe2", "space_group": "P-4m2", "property": "point defect", "of": {"defect": "Mg vacancy"}, "method": {"name": "r²SCAN+rVV10 supercell at one k-point, searched from several starting structures in PBEsol, corrected for its size, and set against HSE06's band edges", "program": "VASP 6.6.1, with our DFT code for the band edges and the permittivity, and pydefect 0.10.1 for the correction", "known_error": "This sort of defect wasn't checked systematically, but donors' levels deeper than 0.1 eV were 0.4 eV from measured ones on average, and anion vacancies' 0.6 eV, and localised holes were up to 0.8 eV too deep; formation energies were 0.5 eV off for Schottky and Frenkel pairs, nearly all in halides, and a like calculation of neutral oxygen vacancies was 0.8 eV off."}, "notes": ["Charges from +4 to −2 were calculated, in a supercell of 48 atoms whose images lie 11.3 Å apart. There, at one mean-value k-point, away from Γ, VASP relaxed 39 defect structures with PBEsol, and then, with r²SCAN+rVV10, the best at each charge that the defect held. A relaxation stops, often at its first step in the second functional, once it is predicted to gain under 4 meV more in the first or 8 meV in the second, and that gain is counted. One that runs out of steps may have up to 50 meV left. The size correction (after Kumagai and Oba) uses a static permittivity of 7.9 to 8.1 by axis.", "At a charge of 0 or above, the vacancy's holes can bond the anions around it in many ways. So further starting structures brought those anions together, or moved one towards the empty site. The most promising new structures, if any, were also relaxed in r²SCAN+rVV10, and count where it finds them clearly lower. A still lower one isn't ruled out.", "The remaining notes are on the crystal's structure and ground state.", "The gap in r²SCAN+rVV10 is typically 20 to 30% too narrow, by our tests."], "caution": "Some of these results are doubtful; see the notes after them.", "values": {"host_band_gap_eV": 2.49, "stable_charges": [2, -1, -2], "transition_levels": [{"charges": "+2/-1", "above_valence_band_eV": null, "below_conduction_band_eV": null}, {"charges": "-1/-2", "above_valence_band_eV": 1.54, "below_conduction_band_eV": 0.95, "kind": "hole localised at the defect"}], "formation_energy_with_fermi_level_at_valence_band_top_eV": {"+4": 2.11, "+3": 1.49, "+2": 1.31, "0": 2.64, "-1": 3.04, "-2": 4.58}, "formation_energy_with_fermi_level_in_mid_gap_eV": 1.79, "growth_for_these_energies": {"favours_the_defect": "most", "chemical_potentials_from_elements_at_0_K_eV": {"Mg": -2.88}, "in_equilibrium_with": ["the phases into which the crystal would decompose, in its place", "solid MgSe from the Materials Project", "solid MgSe₂ from the Materials Project"]}, "opposite_growth": {"chemical_potentials_from_elements_at_0_K_eV": {"Mg": -1.49}, "in_equilibrium_with": ["the phases into which the crystal would decompose, in its place", "elemental Cd", "solid CdSe from the Materials Project", "solid MgSe from the Materials Project"], "adds_to_formation_energy_eV": 1.39}, "unpaired_electrons": {"+2": 0, "-1": 1, "-2": 0}, "capture_of_a_carrier": {"charge_before": -1, "captures": "electron", "zero_phonon_line_eV": 0.95, "relaxation_energy_eV": 0.55, "mean_phonon_energy_meV": 19, "huang_rhys_factor": 28.6, "classical_barrier_to_nonradiative_capture_eV": 0.07, "emission_peak_if_radiative_eV": null, "emission_width_at_300_K_eV": null}}, "structure": {"cell": {"a": 4.263, "c": 5.982}, "sites": [["Mg", "1a", 0, 0, 0], ["Cd", "1c", 0.5, 0.5, 0.5], ["Se", "2g", 0, 0.5, 0.2389]], "relaxed_in": "r²SCAN+rVV10", "starting_structure": "a calculated one, made by putting other elements into a structure from the Materials Project or the Crystallography Open Database and relaxing it with the learned potential PET-OMat"}, "ground_state": {"method": "r²SCAN+rVV10", "program": "our DFT code", "energy_above_hull_meV_per_atom": 14, "magnetic_order": "none"}, "notes_on_the_results": {"notes": ["Aligned by the mean electrostatic potential, HSE06's valence-band top lies 0.30 eV below r²SCAN+rVV10's, and its conduction-band bottom 0.17 eV above r²SCAN+rVV10's, whose gap is 2.02 eV with the supercell's settings. Unless it is said below, a deep level stays put while those edges move, so its depth changes by that edge's shift.", "The level (+2/−1) isn't settled, since if the localised hole comes out too deep, it comes out too near the valence band. The crossing (+2/−2) doesn't depend on that, and lies 0.82 eV above the valence-band top. At the level (−1/−2) the hole is localised on a single Se (one with 2 Cd and 1 Mg neighbours). Its energy is taken from the orbital that it empties, in the distorted cell with that orbital filled, since r²SCAN would spread it out, and moves with the valence-band top from r²SCAN to HSE06.", "At a charge of −2, its 4 nearest Se (at first 2.57 Å away) move about 0.15 Å inwards. At a charge of +2, one Se atom nearby moves 3.2 Å, into the empty site, and then has 3 Se at 2.55 to 2.62 Å. At a charge of −1 the defect has the localised hole. 73% of its orbital is on one Se. The Se's bond to Mg, of 2.51 Å, lengthens by 0.09 Å, and its 2 bonds to Cd, of 2.58 Å, lengthen by 0.10 Å. The Se moves 0.45 Å relative to those neighbours.", "At a charge of 0 it or the atoms near it can rearrange, but the best such structure that was found misses being stable by 0.18 eV where it comes nearest: its 4 nearest Se (at first 2.57 Å away) move by 0.2 to 0.6 Å inwards, and two Se have formed a bond of 2.42 Å.", "These energies put the crystal 14 meV per atom above its competing phases of other formulas, which is within the functional's error, so it is taken as level with them, which narrows the chemical potentials' range or fixes them.", "At a charge of −1 the defect can capture an electron from the conduction-band bottom, which frees 0.95 eV. The atoms then move, by 6.5 amu^½ Å in mass-weighted distance, and give 0.55 eV to phonons, so the emission peaks at 0.40 eV. Of that relaxation, 0.15 eV is the correction for the cell's size, mostly for the ions' polarisation beyond it. The motion and its forces are only those within the cell. By the forces that set off that motion, the phonons' mean energy is 19 meV, and so the Huang–Rhys factor is 29. That makes the band 0.24 eV wide at half its height in the cold, and 0.41 eV at 300 K. The two states' parabolas cross 0.07 eV up, which is the classical barrier to capture without light. Any error in HSE06's gap passes into these energies. Stiff modes rule the phonons' mean energy, so the Huang–Rhys factor is a lower bound. By these energies so much of what the capture frees goes to phonons that it would hardly give light, so its peak and width are only for information. In our tests in GaN, this method's emission peaks were 0.15 to 0.9 eV too low.", "These numbers aren't settled, and are only for information. Counted from the valence-band top, the runs put the level (+2/−1) at 0.58 eV.", "With the Fermi level less than 0.20 eV below the conduction-band bottom its energy is below zero, so it would form until it had pushed the Fermi level back.", "The size correction reaches 2.9 eV, so the energy at a charge of +4 is less sure. At a charge of +2 it has in effect become Se on Mg's site beside a vacancy of Se. No barrier to that change was calculated, so a plain vacancy may persist, with other levels. Only the nearest neighbours are listed, so longer bonds may be left out. HSE06 often makes so wide a gap too narrow, by a few tenths of an eV or, in the widest, by over 2 eV, so levels may lie further from one edge or both than is given, and one just inside the true gap may be missed. The edges' error also passes into the formation energies of charged states, and of those with a shallow or localised carrier."]}, "run_times": {"this_property": ["Our DFT code, r²SCAN single point, 2 runs (4 atoms): 6 s (96 k-points) and 6 s (360 k-points) on 4 vCPUs.", "Our DFT code, r²SCAN single point with band energies, 3 runs (4 atoms): from 7 s (96 k-points, bands at 78 k-points) to 11 s (245 k-points, bands at 4 k-points) on 4 vCPUs, summing to 27 s.", "Our DFT code, HSE06 single point (4 atoms, 108 k-points): 13 s on 16 vCPUs (AMD EPYC).", "Our DFT code, r²SCAN DFPT Γ-point phonons, permittivity and Born charges with their ground state (4 atoms, 150 k-points, further k-points of its own for the field's response): 60 s on 4 vCPUs (AMD EPYC).", "pydefect, finite-size charge corrections, 46 runs: 2 to 5 s each on 4 vCPUs, summing to 1.8 min.", "Its runs, timed or not, include those on the perfect crystal, and any on an element, but not those behind its hull of competing phases."]}}